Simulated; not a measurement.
{"molecule": "HfCp2Cl2", "what": "The cross section and rate for the ionisation of dichlorobis(cyclopentadienyl)hafnium by electrons, with its polarisability, in the gas", "formula": "C10H10Cl2Hf", "ligands": {"Cp": "cyclopentadienyl"}, "about": "Each species is calculated as one molecule in vacuum, in its lowest form found. Molecules are chosen to fill series, and some have never been made.", "series": ["The ions of MCp2Cl2, in the gas", "The ions of HfCl2X2, in the gas", "The ions of HfCp2X2, in the gas", "The ions of HfCpₙCl2, in the gas", "The ions of HfCp₄₋ₙClₙ, in the gas", "The ions of HfCp2Clₙ, in the gas"], "method": {"structure": "The lowest form found of the neutral, a singlet, from starts that the learned potential OrbMol-v2 proposed. It was relaxed in ωB97X-D3(BJ), in PySCF.", "cross_section": "The binary-encounter-Bethe (BEB) model of Kim and Rudd (Phys. Rev. A 50, 3954), a formula with no fitted constant, on the binding and kinetic energies of Hartree–Fock orbitals from PySCF 2.15.1. Those are in def2-TZVP. The level with the largest share (99%) of the orbital that ωB97X-D3(BJ)'s ion lacks is moved to ωB97M-V's vertical ionisation energy, as is any that lies above that, and the others keep Hartree–Fock's energies, which are often too deep. The rates depend strongly on those levels, so they're rougher than the peak. It's the total over all the ions that a collision gives, but leaves out excitation followed by autoionisation. Orbitals of like energies are listed together. Atoms beyond Ne have that basis uncontracted, and SBKJC core potentials, after Huo and Kim (Chem. Phys. Lett. 319, 576). Ionisation from those cores is left out.", "on_G₀W₀'s_levels": "The same sum, on ωB97X-D3(BJ)'s orbitals in that basis, with their binding energies from PySCF's G₀W₀ (density-fitted, by analytic continuation), and with no level moved. Each estimates a band of the photoelectron spectrum, without spin–orbit coupling, though beyond about 20 eV a real band often breaks up into satellites. Levels that DFT puts deeper than 40 eV only keep DFT's energies, and are marked so. A level's make-up is Löwdin's, in the free atoms' orbitals.", "dipole_and_polarisability": "ωB97M-V without its VV10 term, in PySCF, with all electrons in x2c-TZVPPall and diffuse functions. The polarisability is the electronic part alone, from the dipole in small static fields."}, "checks_against_measurements": ["On 1 measured peak cross section of a transition metal's compound, BEB on Hartree–Fock's levels is off by 0.30 Å² (2.0%), but that is too few to judge. BEB on G₀W₀'s levels is off by 9.7%.", "The rates, and the cross sections away from the peak, aren't checked.", "On 23 measured first photoelectron bands of transition metals' compounds (mostly closed shells), G₀W₀ is off by a mean of 0.25 eV (2.6%) and at most 0.7 eV, which passes the limit of 5% that was set beforehand. Their deeper levels aren't checked.", "On 16 measured polarisabilities (of hydrides, halides, three metallocenes and OsO4), ωB97M-V is off by a mean of 0.31 Å³ (3.6%), which passes the limit of 6% that was set beforehand, as do its trends. It had no case like this one, so this counts as unchecked."], "vertical_ionisation_energy_eV": {"ωB97M-V": 8.74, "PBE0-D3(BJ)": 8.39, "r²SCAN-D4": 8.19, "B2GP-PLYP-D3(BJ)": 8.55}, "Hartree–Fock_orbitals_[binding_eV,kinetic_eV,electrons]": [[8.9, 31.1, 2, "moved to the ionisation energy"], [9.6, 29.6, 4], [10.5, 28.4, 2], [11.4, 23.2, 2], [12.1, 22.7, 6], [12.7, 25.0, 4], [14.7, 27.9, 2], [15.0, 36.7, 8], [15.7, 34.0, 8], [16.2, 23.7, 2], [19.9, 26.2, 4], [20.8, 35.8, 8], [26.9, 41.2, 8], [27.9, 15.6, 4], [32.7, 38.5, 4], [45.6, 42.9, 6], [82.2, 33.1, 2], [306.3, 435.9, 20]], "BEB_cross_section_Å²": {"10 eV": 0.37, "12 eV": 1.63, "15 eV": 4.95, "20 eV": 11.5, "30 eV": 21.1, "50 eV": 29.0, "70 eV": 30.6, "100 eV": 29.7, "200 eV": 23.4, "500 eV": 13.7, "1000 eV": 8.28}, "its_peak": {"eV": 73, "Å²": 30.6}, "BEB_rate_coefficient_for_Maxwellian_electrons_m³_per_s": {"kT = 2 eV": {"value": 9.2e-16, "with_the_methods'_highest_and_lowest_ionisation_energies": [9.2e-16, 1e-15]}, "kT = 3 eV": {"value": 7e-15, "with_the_methods'_highest_and_lowest_ionisation_energies": [7e-15, 7.5e-15]}, "kT = 5 eV": {"value": 4.3e-14, "with_the_methods'_highest_and_lowest_ionisation_energies": [4.3e-14, 4.5e-14]}, "kT = 10 eV": {"value": 2.2e-13, "with_the_methods'_highest_and_lowest_ionisation_energies": [2.2e-13, 2.2e-13]}}, "on_G₀W₀'s_levels": {"G₀W₀_levels_[binding_eV,kinetic_eV,electrons,make-up]": [[8.7, 32.5, 2, "70% C 2p, 23% Cl 3p"], [9.3, 30.4, 4, "58% C 2p, 34% Cl 3p"], [10.1, 30.0, 2, "83% C 2p"], [10.6, 24.4, 2, "68% Cl 3p, 27% C 2p"], [11.2, 23.5, 6, "69% Cl 3p"], [11.7, 25.4, 4, "84% Cl 3p"], [13.5, 31.9, 2, "83% C 2p"], [13.6, 37.0, 8, "78% C 2p"], [14.2, 34.2, 8, "72% C 2p, 24% H 1s"], [14.5, 24.6, 2, "82% C 2p"], [18.0, 26.8, 4, "56% C 2p, 29% H 1s"], [18.5, 36.5, 8, "49% C 2p, 25% C 2s"], [23.0, 42.0, 8, "54% C 2s, 29% C 2p"], [23.2, 15.7, 4, "88% Cl 3s"], [27.5, 39.1, 4, "62% C 2s, 24% C 2p"], [41.5, 42.9, 6, "96% Hf 5p", "DFT's"], [73.7, 33.6, 2, "96% Hf 5s", "DFT's"], [280.3, 435.4, 20, "99% C 1s", "DFT's"]], "BEB_cross_section_Å²": {"10 eV": 0.462, "12 eV": 2.29, "15 eV": 6.71, "20 eV": 14.6, "30 eV": 25.5, "50 eV": 33.9, "70 eV": 35.3, "100 eV": 33.9, "200 eV": 26.4, "500 eV": 15.3, "1000 eV": 9.22}, "its_peak": {"eV": 70, "Å²": 35.3}, "BEB_rate_coefficient_for_Maxwellian_electrons_m³_per_s": {"kT = 2 eV": 1.2e-15, "kT = 3 eV": 9e-15, "kT = 5 eV": 5.4e-14, "kT = 10 eV": 2.6e-13}, "agreement": "Its first level, at 8.75 eV, is within 1% of ωB97M-V's vertical ionisation energy. Its peak is 15% above that on Hartree–Fock's levels, and its rate at kT = 3 eV is 30% above theirs."}, "in_ωB97M-V": {"dipole_moment_D": 4.63, "mean_polarisability_Å³": 24.4}, "atoms_in_ωB97X-D3(BJ)_Å": "Hf 0.000 0.000 0.000; C -2.319 0.309 -0.886; C -2.133 -1.079 -0.713; C -1.125 -1.505 -1.624; C -0.726 -0.377 -2.384; C -1.441 0.746 -1.917; H -2.994 0.945 -0.314; H -2.666 -1.712 -0.004; H -0.751 -2.521 -1.745; H 0.046 -0.368 -3.152; H -1.318 1.773 -2.257; C 1.548 -0.560 1.896; C 0.312 -0.228 2.491; C -0.648 -1.187 2.082; C 0.018 -2.148 1.267; C 1.368 -1.755 1.146; H 2.471 0.015 1.968; H 0.114 0.648 3.105; H -1.698 -1.204 2.373; H -0.435 -3.028 0.814; H 2.134 -2.256 0.555; Cl 2.067 0.329 -1.190; Cl -0.357 2.263 0.740", "run_times": ["ωB97X-D3(BJ) relaxations of a neutral species, with its vibrations, and its single points in four functionals and with spin–orbit coupling, and its ions at that structure, its Hartree–Fock orbitals and its dipole in small fields, in PySCF (23 atoms): 2,275 s on 16 vCPUs (AMD EPYC).", "ωB97X-D3(BJ) single points of a neutral and its cation, with the neutral's Hartree–Fock orbitals and G0W0 levels, in PySCF (23 atoms): 470 s on 16 vCPUs (AMD EPYC)."]}